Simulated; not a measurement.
{"formula": "Ba4MgAu", "space_group": "P2_1/m", "property": "magnetic moments under pressure", "method": {"name": "r²SCAN, from cells of slightly less and more volume with the shape and atoms relaxed, at 0 K", "program": "dft", "known_error": "In our tests of r²SCAN on three strongly magnetic metals, the net moment's fall with pressure was within 12% of the measured one in two of them, but three times too small in YFe₂, and in 29 crystals whose d ln m/d ln V was 1 or more, another meta-GGA found no magnetic order in half, and typically differed by a factor of two in the rest."}, "notes": ["The values leave out spin–orbit coupling."], "caution": "Some of these results are doubtful; see the notes after them.", "values": {"log_moment_slope_with_log_volume": 1.67, "hydrostatic_bulk_modulus_GPa": 12.5}, "structure": {"cell": {"a": 6.588, "b": 8.951, "c": 9.599, "beta": 101.66}, "sites": [["Ba", "2e", 0.1144, 0.25, 0.0557], ["Ba", "2e", 0.7751, 0.25, 0.6396], ["Ba", "4f", 0.3397, 0.5203, 0.7595], ["Mg", "2e", 0.2204, 0.25, 0.4328], ["Au", "2e", 0.5968, 0.25, 0.9563]], "relaxed_in": "r²SCAN", "starting_structure": "a calculated one from the Alexandria database"}, "ground_state": {"method": "r²SCAN", "program": "dft", "energy_above_hull_meV_per_atom": 58, "magnetic_order": "ferromagnetic", "kind_of_order_is_decided_in_this_method": false}, "notes_on_the_results": {"notes": ["With 2% less and more volume (steps of 0.02 in ln V), and the shape and atoms relaxed, in the same magnetic order, the pressure changes by +0.26 and −0.24 GPa, which is a bulk modulus of 12.5 GPa. Each 1% of volume changes a by 0.30%, b by 0.45% and c by 0.26%, and the angles too.", "The integral of the spin density's size, which is 0.27 μB per atom, changes by −3.34% when squeezed and by +3.34% when stretched, so d ln m/d ln V is 1.67. The net moment changes by −0.054 and +0.054 μB per formula unit.", "Its elastic constants didn't settle whether the structure is mechanically stable, and these results are for it with its symmetry kept.", "The remaining notes are on the crystal's structure and ground state.", "The magnetic order is undecided, since a rougher run with opposed spins, which are slight within the atomic spheres, ended near or below parallel spins and wasn't followed up. DFT often gives a metal weak moments that the real one lacks, so this one's may not be real."]}, "run_times": {"this_property": ["r²SCAN relaxation in a fixed cell, 9 runs (12 atoms, 160 k-points, spin-polarised): from 2.1 min (1 step) to 4.7 min (4 steps) on 16 vCPUs (Intel Xeon), summing to 28 min."]}}